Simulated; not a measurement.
{"formula": "K2CaVF6", "space_group": "Fm-3m", "property": "magnetic ground state among collinear orders", "method": {"name": "r²SCAN+U (U = 1 eV on V)", "program": "dft", "known_error": "On oxides and halides with a U in our tests, it told rightly whether a magnet has a net moment or is an antiferromagnet in 158 of 184, missed measured ordered moments by 0.3 μB on average, and gave an order to 10 of 11 that really have none. Its competing phases and elements may have used any of our builds. Put on one zero, their energies agreed within 0.13 meV per atom in nine of ten, but about one magnetic run in fifty ended in another state."}, "notes": ["The moments are spins alone, and a site's is that within a sphere whose radius is about 0.4 of its atom's shortest bond.", "In our tests on five chlorides and bromides, the gap in r²SCAN with a U was up to 1.5 eV too narrow. We have tested no fluoride, whose gap may be several eV too narrow."], "caution": "Some of these results are doubtful; see the notes after them.", "structure": {"cell": {"a": 8.537}, "sites": [["K", "8c", 0.25, 0.25, 0.25], ["Ca", "4a", 0, 0, 0], ["V", "4b", 0.5, 0.5, 0.5], ["F", "24e", 0.2579, 0, 0]], "relaxed_in": "r²SCAN+U (U = 1 eV on V)", "starting_structure": "a calculated one from the Alexandria database"}, "values": {"magnetic_order": "antiferromagnetic", "kind_of_order_is_decided_in_this_method": false, "net_moment_μB_per_formula_unit": 0.0, "site_moments_μB": {"V": [2.26, -2.26]}, "list_of_orders": [{"order": "the ground state's order (spins opposed in 2/3 of the V–V pairs at 6.04 Å)", "energy_meV_per_magnetic_atom": -0.3}, {"order": "spins opposed in half of the V–V pairs at 6.04 Å", "energy_meV_per_magnetic_atom": -0.3}, {"order": "parallel spins", "energy_meV_per_magnetic_atom": 0}, {"order": "no moments", "energy_meV_per_magnetic_atom": 3699}]}, "ground_state": {"method": "r²SCAN+U", "program": "dft", "energy_above_hull_meV_per_atom": 17}, "notes_on_the_results": {"notes": ["By their coarse meshes of k-points, the list's energies can be several meV off.", "The lowest orders that were compared lie within 1 meV per magnetic atom of each other, so in this method the crystal would order only below about 10 K, if at all, unless other pairs of spins couple more strongly.", "The magnetic order is undecided, since the lowest states are too close to rank with confidence. One of them has a net moment of 3.0 μB per formula unit, and the values are for another. Spins are opposed in 2/3 of the V–V pairs at 6.04 Å and in none at 8.54 Å. The spins form alternating (100) layers, 4.3 Å apart. With its spins parallel, the net moment is 3.00 μB per formula unit, which counts the spin outside the spheres too.", "This is the lowest state found from four collinear starts. The list's distances and energies, per V, are from rougher runs with fewer k-points, on the structure relaxed from parallel spins. With the full k-points, and relaxed only where that promised a gain, this state lies 0.3 meV per V below parallel spins. Relaxing this order promised next to no gain, so its structure is the one to which the parallel start relaxed. The gap depends on the order: in r²SCAN+U and on the same k-points, another state, with a net moment of 3.0 μB per formula unit, has a gap that is 0.08 eV narrower. In the list, the state at +3699 is a metal."]}}